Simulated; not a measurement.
{"formula": "Ba3Al2N4", "space_group": "C2/c", "property": "electric field gradients and quadrupole couplings", "method": {"name": "r²SCAN", "program": "dft", "known_error": "In our tests on 74 crystals, 83 quadrupole couplings of various elements lay typically 10% from the measured ones, and within 25% four times in five, though small ones can be far off."}, "notes": ["The gradients are for atoms at rest. Vzz is the tensor's principal value of largest size. A coupling is the size of eQVzz/h, for the isotope's tabulated quadrupole moment Q (Stone, IAEA, INDC(NDS)-0833, 2021). A site's number counts its element's sites in the structure's order.", "The remaining notes are on the crystal's structure and ground state.", "The gap in r²SCAN is typically 20 to 30% too narrow, by our tests."], "caution": "Some of these results are doubtful; see the notes after them.", "structure": {"cell": {"a": 11.889, "b": 8.981, "c": 5.905, "beta": 93.47}, "sites": [["Ba", "4e", 0, 0.1008, 0.25], ["Ba", "8f", 0.1243, 0.3623, 0.5727], ["Al", "8f", 0.2138, 0.1181, 0.9361], ["N", "8f", 0.1353, 0.2978, 0.0195], ["N", "8f", 0.187, 0.0514, 0.6289]], "relaxed_in": "r²SCAN", "starting_structure": "a calculated one from the Alexandria database"}, "values": {"sites": {"Ba1": {"Vzz_1e21_V_per_m2": -32.3, "asymmetry": 0.4, "isotope": "137Ba", "quadrupole_coupling_size_MHz": 185, "highest_NQR_line_MHz": 94.7}, "Ba2": {"Vzz_1e21_V_per_m2": -14.4, "asymmetry": 0.41, "isotope": "137Ba", "quadrupole_coupling_size_MHz": 82.2, "highest_NQR_line_MHz": 42.2}, "Al": {"Vzz_1e21_V_per_m2": 1.14, "asymmetry": 0.92, "Vzz_axis": "at 80° to its shortest bond (to N)", "isotope": "27Al", "quadrupole_coupling_size_MHz": 4.04, "highest_NQR_line_MHz": 1.08}, "N1": {"Vzz_1e21_V_per_m2": -1.39, "asymmetry": 0.96, "isotope": "14N", "quadrupole_coupling_size_MHz": 0.685, "highest_NQR_line_MHz": 0.678}, "N2": {"Vzz_1e21_V_per_m2": -2.21, "asymmetry": 0.31, "isotope": "14N", "quadrupole_coupling_size_MHz": 1.09, "highest_NQR_line_MHz": 0.903}}}, "ground_state": {"method": "r²SCAN", "program": "dft", "energy_above_hull_meV_per_atom": 91, "magnetic_order": "none"}, "notes_on_the_results": {"notes": ["By Löwdin's projections, Al's p orbital along the axis of Vzz holds 0.51 electrons, and the two across it 0.50 each on average. These counts move charge from anions to cations, so they compare only between sites with like neighbours, and to about 0.03 electron. In our tests an imbalance of under 0.2 electron followed the gradient poorly.", "Where the asymmetry is near 1, Vzz's sign and axis say little.", "The remaining notes are on the crystal's structure and ground state.", "The crystal lies 91 meV per atom above another structure of this formula, one from the Materials Project in space group Pnna."]}, "run_times": {"this_property": ["r²SCAN single point with electric field gradients (18 atoms, 147 k-points): 6 s on 16 vCPUs (Intel Xeon).", "r²SCAN single point (18 atoms, 147 k-points): 17 s on 16 vCPUs (Intel Xeon).", "Together these used 6.1 vCPU-minutes."]}}